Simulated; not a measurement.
{"material": "amorphous Hf₀.₉Al₀.₁O₁.₆₇N₀.₁₉ on GaN", "family": "amorphous insulators on GaN and silicon carbide", "design": {"channel": "GaN", "host": "Hf", "guest": "Al", "share": 0.1, "nitrogen": 0.1}, "what": "one periodic stack of amorphous Hf₀.₉Al₀.₁O₁.₆₇N₀.₁₉ and GaN(0001), with two interfaces", "formula": "Al4Ga120Hf34H18N128O71", "method": "Quenched from the melt with the learned potential PET-MAD, and partly relaxed in r²SCAN with the channel's inner planes held. The barriers use this stack's line-up, HSE06 edges for the channel, and dielectric-dependent PBE0 edges for the vibrating glass. The channel is two mirrored halves, whose backs are capped with hydrogen and face each other across a gap.", "check_against_measurements": {"summary": "Barriers for holes were compared with 18 photoemission values from three groups, mostly of simple oxides on GaN. A change of insulator within one group's values was 0.63 eV off, against 1.03 eV for predicting no change, but among the metal oxides alone it was hardly better than predicting no change. Barriers for electrons failed the same check (1.6 eV off, no better than no change), and oxynitrides, the interface's own dipole and the other properties are unchecked.", "properties": {"barrier for holes": {"bar": "missed, with an error in a change of 0.63 eV, where 0.5 was allowed and predicting no change gives 1.03", "least_change_taken_as_resolved": "0.65 eV"}}, "failed": {"barrier for electrons": "an error in a change of 1.63 eV, against a bar of 0.50 and 1.60 for predicting no change"}}, "known_limit": "Against 12 measured cases on GaN and SiC, ten of this method's conduction edges were within about 0.8 eV, as often high as low. MgO's was about 3 eV too low, and that of an oxide of Al and Ti 1.5 eV too high. So a change in the barrier for electrons between insulators was no better than predicting none.", "caveats": ["By our own rule, a cell is partly crystallised if its cations' strongest Bragg peak is over half a perfect crystal's. Glassy ones have 0.15 to 0.4 of it, and some lie between.", "The hybrid's gaps of these glasses can miss those of real films by about 2 eV either way. Silica's is 9.9 eV against a measured 8.9 (Afanas'ev and Stesmans, 2000), and MgO's barriers on GaN are 2.3 eV for holes and 0.1 for electrons, against a measured 1.2 and 2.8 (Supardan and colleagues, 2019)."], "against_photoemission": "This very pair wasn't compared. In the check's HfO₂ on GaN, the barrier for holes is 0.31 eV above the median of 2 series of measurements (whose values span 1.3 eV). Nitrogen moves the valence edge, and this design may miss by another amount.", "quench_ps": 13.8, "partly_crystallised": false, "strongest_bragg_peak_of_the_cations": 0.293, "barriers_ev": {"electrons": 1.92, "holes": 0.44}, "r2scan_gap_at_one_k_point_ev": 2.221, "largest_force_left_ev_angstrom": 0.094, "structure_from_learned_potential": {"lattice_angstrom": [[9.567, 5.524, 0.0], [-9.567, 5.524, 0.0], [0.0, 0.0, 44.416]], "sites_fractional": [["Ga", 0.9954, 0.49, 0.6298], ["Ga", 0.1683, 0.831, 0.6284], ["Ga", 0.9985, 0.001, 0.6298], ["Ga", 0.168, 0.3296, 0.6311], ["Ga", 0.3355, 0.6656, 0.6332], ["Ga", 0.3332, 0.1668, 0.6325], ["Ga", 0.5049, 0.4967, 0.6305], ["Ga", 0.6689, 0.8337, 0.6306], ["Ga", 0.5014, 0.9994, 0.6309], ["Ga", 0.6669, 0.3305, 0.6325], ["Ga", 0.8412, 0.6668, 0.6332], ["Ga", 0.8344, 0.1616, 0.6322], ["N", 0.1656, 0.6596, 0.6172], ["N", 0.336, 0.0021, 0.617], ["N", 0.1683, 0.1649, 0.6166], ["N", 0.3365, 0.4994, 0.618], ["N", 0.4994, 0.8315, 0.6173], ["N", 0.5017, 0.3293, 0.6172], ["N", 0.6731, 0.666, 0.618], ["N", 0.832, 0.9975, 0.6158], ["N", 0.6683, 0.166, 0.6178], ["N", 0.8313, 0.497, 0.6174], ["N", 0.0013, 0.8339, 0.6172], ["N", 0.0001, 0.3258, 0.6165], ["Ga", 0.1669, 0.6651, 0.5731], ["Ga", 0.3344, 0.0014, 0.573], ["Ga", 0.1673, 0.1667, 0.5729], ["Ga", 0.3336, 0.5001, 0.5735], ["Ga", 0.4996, 0.8328, 0.5732], ["Ga", 0.5002, 0.3324, 0.5732], ["Ga", 0.6682, 0.6668, 0.5736], ["Ga", 0.833, 0.0002, 0.5726], ["Ga", 0.6671, 0.1669, 0.5735], ["Ga", 0.8325, 0.4996, 0.5733], ["Ga", 0.9993, 0.833, 0.573], ["Ga", 0.9998, 0.3316, 0.5729], ["N", 0.0, 0.5, 0.5588], ["N", 0.1667, 0.8333, 0.5588], ["N", 0.0, 0.0, 0.5588], ["N", 0.1667, 0.3333, 0.5588], ["N", 0.3333, 0.6667, 0.5588], ["N", 0.3333, 0.1667, 0.5588], ["N", 0.5, 0.5, 0.5588], ["N", 0.6667, 0.8333, 0.5588], ["N", 0.5, 0.0, 0.5588], ["N", 0.6667, 0.3333, 0.5588], ["N", 0.8333, 0.6667, 0.5588], ["N", 0.8333, 0.1667, 0.5588], ["Ga", 0.0, 0.5, 0.5148], ["Ga", 0.1667, 0.8333, 0.5148], ["Ga", 0.0, 0.0, 0.5148], ["Ga", 0.1667, 0.3333, 0.5148], ["Ga", 0.3333, 0.6667, 0.5148], ["Ga", 0.3333, 0.1667, 0.5148], ["Ga", 0.5, 0.5, 0.5148], ["Ga", 0.6667, 0.8333, 0.5148], ["Ga", 0.5, 0.0, 0.5148], ["Ga", 0.6667, 0.3333, 0.5148], ["Ga", 0.8333, 0.6667, 0.5148], ["Ga", 0.8333, 0.1667, 0.5148], ["N", 0.1667, 0.6667, 0.5003], ["N", 0.3333, 1.0, 0.5003], ["N", 0.1667, 0.1667, 0.5003], ["N", 0.3333, 0.5, 0.5003], ["N", 0.5, 0.8333, 0.5003], ["N", 0.5, 0.3333, 0.5003], ["N", 0.6667, 0.6667, 0.5003], ["N", 0.8333, 1.0, 0.5003], ["N", 0.6667, 0.1667, 0.5003], ["N", 0.8333, 0.5, 0.5003], ["N", 0.0, 0.8333, 0.5003], ["N", 1.0, 0.3333, 0.5003], ["Ga", 0.1667, 0.6667, 0.4563], ["Ga", 0.3333, 1.0, 0.4563], ["Ga", 0.1667, 0.1667, 0.4563], ["Ga", 0.3333, 0.5, 0.4563], ["Ga", 0.5, 0.8333, 0.4563], ["Ga", 0.5, 0.3333, 0.4563], ["Ga", 0.6667, 0.6667, 0.4563], ["Ga", 0.8333, 1.0, 0.4563], ["Ga", 0.6667, 0.1667, 0.4563], ["Ga", 0.8333, 0.5, 0.4563], ["Ga", 0.0, 0.8333, 0.4563], ["Ga", 1.0, 0.3333, 0.4563], ["N", 0.0, 0.5, 0.4419], ["N", 0.1667, 0.8333, 0.4419], ["N", 0.0, 0.0, 0.4419], ["N", 0.1667, 0.3333, 0.4419], ["N", 0.3333, 0.6667, 0.4419], ["N", 0.3333, 0.1667, 0.4419], ["N", 0.5, 0.5, 0.4419], ["N", 0.6667, 0.8333, 0.4419], ["N", 0.5, 0.0, 0.4419], ["N", 0.6667, 0.3333, 0.4419], ["N", 0.8333, 0.6667, 0.4419], ["N", 0.8333, 0.1667, 0.4419], ["Ga", 0.0, 0.5, 0.3978], ["Ga", 0.1667, 0.8333, 0.3978], ["Ga", 0.0, 0.0, 0.3978], ["Ga", 0.1667, 0.3333, 0.3978], ["Ga", 0.3333, 0.6667, 0.3978], ["Ga", 0.3333, 0.1667, 0.3978], ["Ga", 0.5, 0.5, 0.3978], ["Ga", 0.6667, 0.8333, 0.3978], ["Ga", 0.5, 0.0, 0.3978], ["Ga", 0.6667, 0.3333, 0.3978], ["Ga", 0.8333, 0.6667, 0.3978], ["Ga", 0.8333, 0.1667, 0.3978], ["N", 0.1667, 0.6667, 0.3834], ["N", 0.3333, 1.0, 0.3834], ["N", 0.1667, 0.1667, 0.3834], ["N", 0.3333, 0.5, 0.3834], ["N", 0.5, 0.8333, 0.3834], ["N", 0.5, 0.3333, 0.3834], ["N", 0.6667, 0.6667, 0.3834], ["N", 0.8333, 1.0, 0.3834], ["N", 0.6667, 0.1667, 0.3834], ["N", 0.8333, 0.5, 0.3834], ["N", 0.0, 0.8333, 0.3834], ["N", 1.0, 0.3333, 0.3834], ["H", 0.3333, 1.0, 0.3604], ["H", 0.1667, 0.1667, 0.3604], ["H", 0.3333, 0.5, 0.3604], ["H", 0.5, 0.8333, 0.3604], ["H", 0.6667, 0.6667, 0.3604], ["H", 0.6667, 0.1667, 0.3604], ["H", 0.8333, 0.5, 0.3604], ["H", 0.0, 0.8333, 0.3604], ["H", 1.0, 0.3333, 0.3604], ["Ga", 0.9939, 0.5031, 0.001], ["Ga", 0.1631, 0.8332, 0.0005], ["Ga", 0.992, 0.9945, 0.9999], ["Ga", 0.1599, 0.3316, 0.0014], ["Ga", 0.3259, 0.6608, 0.9999], ["Ga", 0.3265, 0.1645, 0.0014], ["Ga", 0.4939, 0.4963, 0.9994], ["Ga", 0.6615, 0.8309, 0.0], ["Ga", 0.4892, 0.9968, 0.0002], ["Ga", 0.6645, 0.3333, 0.0041], ["Ga", 0.8258, 0.6636, 0.0001], ["Ga", 0.8288, 0.1599, 0.0012], ["N", 0.1643, 0.6671, 0.0147], ["N", 0.3271, 0.999, 0.0152], ["N", 0.1581, 0.163, 0.0145], ["N", 0.3284, 0.4967, 0.0152], ["N", 0.4932, 0.8314, 0.0133], ["N", 0.4946, 0.3308, 0.0149], ["N", 0.6604, 0.664, 0.0143], ["N", 0.8266, 0.9946, 0.0155], ["N", 0.6605, 0.1614, 0.0145], ["N", 0.8297, 0.501, 0.0161], ["N", 0.9944, 0.8292, 0.0143], ["N", 0.9924, 0.3328, 0.0139], ["Ga", 0.1672, 0.6671, 0.0586], ["Ga", 0.3326, 0.9998, 0.0589], ["Ga", 0.1651, 0.1658, 0.0585], ["Ga", 0.3333, 0.4999, 0.0587], ["Ga", 0.4993, 0.8331, 0.058], ["Ga", 0.4988, 0.3335, 0.0589], ["Ga", 0.666, 0.6663, 0.0583], ["Ga", 0.8326, 0.9989, 0.0589], ["Ga", 0.666, 0.1653, 0.0587], ["Ga", 0.8338, 0.5011, 0.0594], ["Ga", 0.9993, 0.8327, 0.0583], ["Ga", 0.9992, 0.3335, 0.0584], ["N", 0.0, 0.5, 0.0729], ["N", 0.1667, 0.8333, 0.0729], ["N", 0.0, 0.0, 0.0729], ["N", 0.1667, 0.3333, 0.0729], ["N", 0.3333, 0.6667, 0.0729], ["N", 0.3333, 0.1667, 0.0729], ["N", 0.5, 0.5, 0.0729], ["N", 0.6667, 0.8333, 0.0729], ["N", 0.5, 0.0, 0.0729], ["N", 0.6667, 0.3333, 0.0729], ["N", 0.8333, 0.6667, 0.0729], ["N", 0.8333, 0.1667, 0.0729], ["Ga", 0.0, 0.5, 0.1169], ["Ga", 0.1667, 0.8333, 0.1169], ["Ga", 0.0, 0.0, 0.1169], ["Ga", 0.1667, 0.3333, 0.1169], ["Ga", 0.3333, 0.6667, 0.1169], ["Ga", 0.3333, 0.1667, 0.1169], ["Ga", 0.5, 0.5, 0.1169], ["Ga", 0.6667, 0.8333, 0.1169], ["Ga", 0.5, 0.0, 0.1169], ["Ga", 0.6667, 0.3333, 0.1169], ["Ga", 0.8333, 0.6667, 0.1169], ["Ga", 0.8333, 0.1667, 0.1169], ["N", 0.1667, 0.6667, 0.1314], ["N", 0.3333, 1.0, 0.1314], ["N", 0.1667, 0.1667, 0.1314], ["N", 0.3333, 0.5, 0.1314], ["N", 0.5, 0.8333, 0.1314], ["N", 0.5, 0.3333, 0.1314], ["N", 0.6667, 0.6667, 0.1314], ["N", 0.8333, 1.0, 0.1314], ["N", 0.6667, 0.1667, 0.1314], ["N", 0.8333, 0.5, 0.1314], ["N", 0.0, 0.8333, 0.1314], ["N", 1.0, 0.3333, 0.1314], ["Ga", 0.1667, 0.6667, 0.1754], ["Ga", 0.3333, 1.0, 0.1754], ["Ga", 0.1667, 0.1667, 0.1754], ["Ga", 0.3333, 0.5, 0.1754], ["Ga", 0.5, 0.8333, 0.1754], ["Ga", 0.5, 0.3333, 0.1754], ["Ga", 0.6667, 0.6667, 0.1754], ["Ga", 0.8333, 1.0, 0.1754], ["Ga", 0.6667, 0.1667, 0.1754], ["Ga", 0.8333, 0.5, 0.1754], ["Ga", 0.0, 0.8333, 0.1754], ["Ga", 1.0, 0.3333, 0.1754], ["N", 0.0, 0.5, 0.1898], ["N", 0.1667, 0.8333, 0.1898], ["N", 0.0, 0.0, 0.1898], ["N", 0.1667, 0.3333, 0.1898], ["N", 0.3333, 0.6667, 0.1898], ["N", 0.3333, 0.1667, 0.1898], ["N", 0.5, 0.5, 0.1898], ["N", 0.6667, 0.8333, 0.1898], ["N", 0.5, 0.0, 0.1898], ["N", 0.6667, 0.3333, 0.1898], ["N", 0.8333, 0.6667, 0.1898], ["N", 0.8333, 0.1667, 0.1898], ["Ga", 0.0, 0.5, 0.2339], ["Ga", 0.1667, 0.8333, 0.2339], ["Ga", 0.0, 0.0, 0.2339], ["Ga", 0.1667, 0.3333, 0.2339], ["Ga", 0.3333, 0.6667, 0.2339], ["Ga", 0.3333, 0.1667, 0.2339], ["Ga", 0.5, 0.5, 0.2339], ["Ga", 0.6667, 0.8333, 0.2339], ["Ga", 0.5, 0.0, 0.2339], ["Ga", 0.6667, 0.3333, 0.2339], ["Ga", 0.8333, 0.6667, 0.2339], ["Ga", 0.8333, 0.1667, 0.2339], ["N", 0.1667, 0.6667, 0.2483], ["N", 0.3333, 1.0, 0.2483], ["N", 0.1667, 0.1667, 0.2483], ["N", 0.3333, 0.5, 0.2483], ["N", 0.5, 0.8333, 0.2483], ["N", 0.5, 0.3333, 0.2483], ["N", 0.6667, 0.6667, 0.2483], ["N", 0.8333, 1.0, 0.2483], ["N", 0.6667, 0.1667, 0.2483], ["N", 0.8333, 0.5, 0.2483], ["N", 0.0, 0.8333, 0.2483], ["N", 1.0, 0.3333, 0.2483], ["H", 0.3333, 1.0, 0.2713], ["H", 0.1667, 0.1667, 0.2713], ["H", 0.3333, 0.5, 0.2713], ["H", 0.5, 0.8333, 0.2713], ["H", 0.6667, 0.6667, 0.2713], ["H", 0.6667, 0.1667, 0.2713], ["H", 0.8333, 0.5, 0.2713], ["H", 0.0, 0.8333, 0.2713], ["H", 1.0, 0.3333, 0.2713], ["Hf", 0.3115, 0.3291, 0.9352], ["Hf", 0.5931, 0.8663, 0.7622], ["O", 0.0989, 0.0581, 0.8282], ["Hf", 0.484, 0.3344, 0.7048], ["N", 0.1681, 0.428, 0.7342], ["O", 0.2941, 0.1781, 0.9034], ["O", 0.2807, 0.8994, 0.7215], ["O", 0.1399, 0.6614, 0.9097], ["O", 0.4915, 0.9949, 0.6741], ["Hf", 0.6563, 0.1662, 0.9409], ["O", 0.7987, 0.1235, 0.6728], ["O", 0.3539, 0.3744, 0.7899], ["O", 0.3101, 0.6622, 0.8559], ["O", 0.4533, 0.7115, 0.7336], ["O", 0.2344, 0.4204, 0.9062], ["O", 0.6686, 0.9872, 0.7226], ["Hf", 0.9859, 0.9426, 0.8706], ["O", 0.1643, 0.3308, 0.6734], ["O", 0.6382, 0.4515, 0.8468], ["N", 0.5438, 0.633, 0.8427], ["Al", 0.4899, 0.6639, 0.9431], ["O", 0.563, 0.0221, 0.7757], ["O", 0.0129, 0.555, 0.8552], ["Hf", 0.6582, 0.465, 0.9312], ["Hf", 0.9926, 0.7009, 0.9319], ["O", 0.4714, 0.1567, 0.8477], ["O", 0.7144, 0.7338, 0.7173], ["O", 0.0918, 0.8882, 0.9074], ["O", 0.7805, 0.2725, 0.8636], ["N", 0.525, 0.4779, 0.8988], ["Hf", 0.9882, 0.2908, 0.7558], ["O", 0.0289, 0.9483, 0.7187], ["Hf", 0.4874, 0.7771, 0.8277], ["O", 0.326, 0.1944, 0.6738], ["Hf", 0.0279, 0.4808, 0.8136], ["Hf", 0.7058, 0.3403, 0.7644], ["O", 0.3686, 0.9442, 0.8934], ["N", 0.5798, 0.247, 0.9079], ["O", 0.9123, 0.6604, 0.7337], ["O", 0.8749, 0.041, 0.8485], ["O", 0.075, 0.6137, 0.7104], ["Hf", 0.0661, 0.7988, 0.7059], ["O", 0.7385, 0.5209, 0.785], ["O", 0.5642, 0.9832, 0.8399], ["O", 0.8025, 0.1263, 0.9599], ["O", 0.0914, 0.8401, 0.8515], ["Hf", 0.7061, 0.6405, 0.8691], ["O", 0.6879, 0.3409, 0.9625], ["Al", 0.8808, 0.4479, 0.881], ["O", 0.3096, 0.8721, 0.8267], ["Hf", 0.1755, 0.2694, 0.8168], ["O", 0.0032, 0.1584, 0.7868], ["O", 0.989, 0.0237, 0.6708], ["O", 0.8934, 0.6655, 0.6741], ["O", 0.1656, 0.8518, 0.9587], ["Hf", 0.9212, 0.205, 0.8745], ["O", 0.0655, 0.3289, 0.8445], ["O", 0.4784, 0.6963, 0.9056], ["Hf", 0.46, 0.2976, 0.8742], ["Hf", 0.1316, 0.495, 0.9327], ["Hf", 0.3884, 0.5459, 0.876], ["O", 0.1599, 0.3428, 0.9595], ["O", 0.5248, 0.1758, 0.7288], ["Hf", 0.8829, 0.9618, 0.805], ["O", 0.7081, 0.0663, 0.9057], ["O", 0.844, 0.7956, 0.8425], ["N", 0.3423, 0.6756, 0.6773], ["N", 0.8747, 0.3494, 0.7857], ["O", 0.9676, 0.4386, 0.6704], ["O", 0.579, 0.618, 0.7752], ["O", 0.2961, 0.1856, 0.7294], ["O", 0.9512, 0.9692, 0.9599], ["O", 0.4359, 0.4703, 0.7246], ["Hf", 0.5242, 0.6543, 0.6968], ["O", 0.822, 0.3087, 0.7262], ["Hf", 0.6659, 0.1416, 0.699], ["O", 0.7976, 0.9039, 0.758], ["O", 0.6744, 0.8778, 0.8054], ["Hf", 0.5544, 0.4688, 0.8067], ["Hf", 0.826, 0.9495, 0.7056], ["O", 0.8171, 0.6391, 0.9582], ["Hf", 0.8551, 0.4959, 0.7008], ["N", 0.8269, 0.5619, 0.9011], ["Al", 0.3403, 0.8441, 0.6882], ["Hf", 0.3485, 0.5279, 0.7616], ["Hf", 0.7812, 0.6962, 0.7578], ["Hf", 0.4612, 0.0577, 0.8076], ["O", 0.1935, 0.8371, 0.6692], ["O", 0.9453, 0.8293, 0.7868], ["O", 0.5399, 0.2663, 0.7925], ["Hf", 0.8191, 0.9658, 0.9313], ["O", 0.6701, 0.8278, 0.6721], ["O", 0.0121, 0.543, 0.9598], ["O", 0.6764, 0.4467, 0.7274], ["O", 0.3325, 0.347, 0.8499], ["O", 0.4059, 0.7118, 0.7881], ["O", 0.6418, 0.8155, 0.9576], ["Al", 0.3463, 0.0615, 0.7413], ["Hf", 0.1399, 0.1623, 0.7003], ["O", 0.9696, 0.149, 0.7227], ["O", 0.1629, 0.435, 0.7923], ["Hf", 0.1547, 0.4991, 0.6936], ["O", 0.6661, 0.3235, 0.676], ["N", 0.4903, 0.4945, 0.9563], ["Hf", 0.2885, 0.0108, 0.928], ["O", 0.8081, 0.8209, 0.8998], ["O", 0.9579, 0.3717, 0.9066], ["O", 0.3251, 0.6376, 0.9581], ["O", 0.5235, 0.4948, 0.6721], ["O", 0.3099, 0.1661, 0.9595], ["Hf", 0.5827, 0.099, 0.8752], ["O", 0.4739, 0.0256, 0.9578], ["Hf", 0.2106, 0.7688, 0.8692], ["O", 0.9816, 0.0963, 0.902], ["O", 0.2896, 0.0067, 0.7795], ["O", 0.0812, 0.6647, 0.7965], ["Hf", 0.125, 0.8525, 0.8058]]}, "structure_after_r2scan": {"lattice_angstrom": [[9.567, 5.524, 0.0], [-9.567, 5.524, 0.0], [0.0, 0.0, 44.416]], "sites_fractional": [["Ga", 0.9968, 0.4923, 0.6298], ["Ga", 0.17, 0.8332, 0.6286], ["Ga", 0.0007, 0.0045, 0.63], ["Ga", 0.1696, 0.3321, 0.6308], ["Ga", 0.3375, 0.6684, 0.6331], ["Ga", 0.3349, 0.1699, 0.6326], ["Ga", 0.5067, 0.4991, 0.6306], ["Ga", 0.6706, 0.8361, 0.6305], ["Ga", 0.5031, 0.0019, 0.6313], ["Ga", 0.6684, 0.3326, 0.6327], ["Ga", 0.8428, 0.6691, 0.6332], ["Ga", 0.8358, 0.1639, 0.6324], ["N", 0.1667, 0.6617, 0.617], ["N", 0.3377, 0.0046, 0.6171], ["N", 0.1702, 0.1677, 0.6165], ["N", 0.3385, 0.5017, 0.6178], ["N", 0.5015, 0.8345, 0.6172], ["N", 0.5036, 0.3318, 0.6172], ["N", 0.6746, 0.6683, 0.6178], ["N", 0.8338, 0.0001, 0.6158], ["N", 0.6697, 0.1681, 0.6178], ["N", 0.8327, 0.499, 0.6174], ["N", 0.0033, 0.8369, 0.6173], ["N", 0.0012, 0.3278, 0.6164], ["Ga", 0.167, 0.6653, 0.5732], ["Ga", 0.3347, 0.0018, 0.5733], ["Ga", 0.1675, 0.167, 0.573], ["Ga", 0.3339, 0.5005, 0.5737], ["Ga", 0.4998, 0.8333, 0.5734], ["Ga", 0.5005, 0.3326, 0.5734], ["Ga", 0.6683, 0.667, 0.5737], ["Ga", 0.8332, 0.0004, 0.5727], ["Ga", 0.6673, 0.1671, 0.5737], ["Ga", 0.8325, 0.4998, 0.5735], ["Ga", 0.9995, 0.8335, 0.5732], ["Ga", 0.9998, 0.3317, 0.573], ["N", 0.0, 0.5, 0.5588], ["N", 0.1667, 0.8333, 0.5588], ["N", 0.0, 0.0, 0.5588], ["N", 0.1667, 0.3333, 0.5588], ["N", 0.3333, 0.6667, 0.5588], ["N", 0.3333, 0.1667, 0.5588], ["N", 0.5, 0.5, 0.5588], ["N", 0.6667, 0.8333, 0.5588], ["N", 0.5, 0.0, 0.5588], ["N", 0.6667, 0.3333, 0.5588], ["N", 0.8333, 0.6667, 0.5588], ["N", 0.8333, 0.1667, 0.5588], ["Ga", 0.0, 0.5, 0.5148], ["Ga", 0.1667, 0.8333, 0.5148], ["Ga", 0.0, 0.0, 0.5148], ["Ga", 0.1667, 0.3333, 0.5148], ["Ga", 0.3333, 0.6667, 0.5148], ["Ga", 0.3333, 0.1667, 0.5148], ["Ga", 0.5, 0.5, 0.5148], ["Ga", 0.6667, 0.8333, 0.5148], ["Ga", 0.5, 0.0, 0.5148], ["Ga", 0.6667, 0.3333, 0.5148], ["Ga", 0.8333, 0.6667, 0.5148], ["Ga", 0.8333, 0.1667, 0.5148], ["N", 0.1667, 0.6667, 0.5003], ["N", 0.3333, 1.0, 0.5003], ["N", 0.1667, 0.1667, 0.5003], ["N", 0.3333, 0.5, 0.5003], ["N", 0.5, 0.8333, 0.5003], ["N", 0.5, 0.3333, 0.5003], ["N", 0.6667, 0.6667, 0.5003], ["N", 0.8333, 1.0, 0.5003], ["N", 0.6667, 0.1667, 0.5003], ["N", 0.8333, 0.5, 0.5003], ["N", 0.0, 0.8333, 0.5003], ["N", 1.0, 0.3333, 0.5003], ["Ga", 0.1667, 0.6667, 0.4563], ["Ga", 0.3333, 1.0, 0.4563], ["Ga", 0.1667, 0.1667, 0.4563], ["Ga", 0.3333, 0.5, 0.4563], ["Ga", 0.5, 0.8333, 0.4563], ["Ga", 0.5, 0.3333, 0.4563], ["Ga", 0.6667, 0.6667, 0.4563], ["Ga", 0.8333, 1.0, 0.4563], ["Ga", 0.6667, 0.1667, 0.4563], ["Ga", 0.8333, 0.5, 0.4563], ["Ga", 0.0, 0.8333, 0.4563], ["Ga", 1.0, 0.3333, 0.4563], ["N", 0.0, 0.5, 0.4419], ["N", 0.1667, 0.8333, 0.4419], ["N", 0.0, 0.0, 0.4419], ["N", 0.1667, 0.3333, 0.4419], ["N", 0.3333, 0.6667, 0.4419], ["N", 0.3333, 0.1667, 0.4419], ["N", 0.5, 0.5, 0.4419], ["N", 0.6667, 0.8333, 0.4419], ["N", 0.5, 0.0, 0.4419], ["N", 0.6667, 0.3333, 0.4419], ["N", 0.8333, 0.6667, 0.4419], ["N", 0.8333, 0.1667, 0.4419], ["Ga", 0.0, 0.5, 0.3978], ["Ga", 0.1667, 0.8333, 0.3978], ["Ga", 0.0, 0.0, 0.3978], ["Ga", 0.1667, 0.3333, 0.3978], ["Ga", 0.3333, 0.6667, 0.3978], ["Ga", 0.3333, 0.1667, 0.3978], ["Ga", 0.5, 0.5, 0.3978], ["Ga", 0.6667, 0.8333, 0.3978], ["Ga", 0.5, 0.0, 0.3978], ["Ga", 0.6667, 0.3333, 0.3978], ["Ga", 0.8333, 0.6667, 0.3978], ["Ga", 0.8333, 0.1667, 0.3978], ["N", 0.1667, 0.6667, 0.3834], ["N", 0.3333, 1.0, 0.3834], ["N", 0.1667, 0.1667, 0.3834], ["N", 0.3333, 0.5, 0.3834], ["N", 0.5, 0.8333, 0.3834], ["N", 0.5, 0.3333, 0.3834], ["N", 0.6667, 0.6667, 0.3834], ["N", 0.8333, 1.0, 0.3834], ["N", 0.6667, 0.1667, 0.3834], ["N", 0.8333, 0.5, 0.3834], ["N", 0.0, 0.8333, 0.3834], ["N", 1.0, 0.3333, 0.3834], ["H", 0.3333, 1.0, 0.3604], ["H", 0.1667, 0.1667, 0.3604], ["H", 0.3333, 0.5, 0.3604], ["H", 0.5, 0.8333, 0.3604], ["H", 0.6667, 0.6667, 0.3604], ["H", 0.6667, 0.1667, 0.3604], ["H", 0.8333, 0.5, 0.3604], ["H", 0.0, 0.8333, 0.3604], ["H", 1.0, 0.3333, 0.3604], ["Ga", 0.9978, 0.5058, 0.0007], ["Ga", 0.1669, 0.836, 0.0003], ["Ga", 0.9958, 0.9972, 0.9996], ["Ga", 0.1642, 0.3346, 0.0008], ["Ga", 0.3303, 0.664, 0.9994], ["Ga", 0.3301, 0.1676, 0.001], ["Ga", 0.4976, 0.4995, 0.9988], ["Ga", 0.6656, 0.8341, 0.9996], ["Ga", 0.4927, 1.0, 0.9998], ["Ga", 0.6682, 0.3363, 0.004], ["Ga", 0.8298, 0.6665, 0.9999], ["Ga", 0.8329, 0.163, 0.0011], ["N", 0.1683, 0.6699, 0.0145], ["N", 0.3308, 0.0021, 0.0151], ["N", 0.1617, 0.1659, 0.0143], ["N", 0.3319, 0.4998, 0.0151], ["N", 0.4971, 0.8346, 0.0131], ["N", 0.4982, 0.3337, 0.0148], ["N", 0.6644, 0.6671, 0.0142], ["N", 0.8303, 0.9972, 0.0154], ["N", 0.664, 0.164, 0.0145], ["N", 0.8338, 0.504, 0.016], ["N", 0.9981, 0.8318, 0.0143], ["N", 0.9966, 0.3357, 0.0138], ["Ga", 0.1675, 0.6674, 0.0583], ["Ga", 0.333, 0.0002, 0.0587], ["Ga", 0.1654, 0.1663, 0.0583], ["Ga", 0.3336, 0.5002, 0.0584], ["Ga", 0.4996, 0.8333, 0.0578], ["Ga", 0.4991, 0.3338, 0.0587], ["Ga", 0.6664, 0.6666, 0.0581], ["Ga", 0.8328, 0.999, 0.0587], ["Ga", 0.6661, 0.1654, 0.0586], ["Ga", 0.8342, 0.5015, 0.0592], ["Ga", 0.9995, 0.8329, 0.0581], ["Ga", 0.9997, 0.3338, 0.0582], ["N", 0.0, 0.5, 0.0729], ["N", 0.1667, 0.8333, 0.0729], ["N", 0.0, 0.0, 0.0729], ["N", 0.1667, 0.3333, 0.0729], ["N", 0.3333, 0.6667, 0.0729], ["N", 0.3333, 0.1667, 0.0729], ["N", 0.5, 0.5, 0.0729], ["N", 0.6667, 0.8333, 0.0729], ["N", 0.5, 0.0, 0.0729], ["N", 0.6667, 0.3333, 0.0729], ["N", 0.8333, 0.6667, 0.0729], ["N", 0.8333, 0.1667, 0.0729], ["Ga", 0.0, 0.5, 0.1169], ["Ga", 0.1667, 0.8333, 0.1169], ["Ga", 0.0, 0.0, 0.1169], ["Ga", 0.1667, 0.3333, 0.1169], ["Ga", 0.3333, 0.6667, 0.1169], ["Ga", 0.3333, 0.1667, 0.1169], ["Ga", 0.5, 0.5, 0.1169], ["Ga", 0.6667, 0.8333, 0.1169], ["Ga", 0.5, 0.0, 0.1169], ["Ga", 0.6667, 0.3333, 0.1169], ["Ga", 0.8333, 0.6667, 0.1169], ["Ga", 0.8333, 0.1667, 0.1169], ["N", 0.1667, 0.6667, 0.1314], ["N", 0.3333, 1.0, 0.1314], ["N", 0.1667, 0.1667, 0.1314], ["N", 0.3333, 0.5, 0.1314], ["N", 0.5, 0.8333, 0.1314], ["N", 0.5, 0.3333, 0.1314], ["N", 0.6667, 0.6667, 0.1314], ["N", 0.8333, 1.0, 0.1314], ["N", 0.6667, 0.1667, 0.1314], ["N", 0.8333, 0.5, 0.1314], ["N", 0.0, 0.8333, 0.1314], ["N", 1.0, 0.3333, 0.1314], ["Ga", 0.1667, 0.6667, 0.1754], ["Ga", 0.3333, 1.0, 0.1754], ["Ga", 0.1667, 0.1667, 0.1754], ["Ga", 0.3333, 0.5, 0.1754], ["Ga", 0.5, 0.8333, 0.1754], ["Ga", 0.5, 0.3333, 0.1754], ["Ga", 0.6667, 0.6667, 0.1754], ["Ga", 0.8333, 1.0, 0.1754], ["Ga", 0.6667, 0.1667, 0.1754], ["Ga", 0.8333, 0.5, 0.1754], ["Ga", 0.0, 0.8333, 0.1754], ["Ga", 1.0, 0.3333, 0.1754], ["N", 0.0, 0.5, 0.1898], ["N", 0.1667, 0.8333, 0.1898], ["N", 0.0, 0.0, 0.1898], ["N", 0.1667, 0.3333, 0.1898], ["N", 0.3333, 0.6667, 0.1898], ["N", 0.3333, 0.1667, 0.1898], ["N", 0.5, 0.5, 0.1898], ["N", 0.6667, 0.8333, 0.1898], ["N", 0.5, 0.0, 0.1898], ["N", 0.6667, 0.3333, 0.1898], ["N", 0.8333, 0.6667, 0.1898], ["N", 0.8333, 0.1667, 0.1898], ["Ga", 0.0, 0.5, 0.2339], ["Ga", 0.1667, 0.8333, 0.2339], ["Ga", 0.0, 0.0, 0.2339], ["Ga", 0.1667, 0.3333, 0.2339], ["Ga", 0.3333, 0.6667, 0.2339], ["Ga", 0.3333, 0.1667, 0.2339], ["Ga", 0.5, 0.5, 0.2339], ["Ga", 0.6667, 0.8333, 0.2339], ["Ga", 0.5, 0.0, 0.2339], ["Ga", 0.6667, 0.3333, 0.2339], ["Ga", 0.8333, 0.6667, 0.2339], ["Ga", 0.8333, 0.1667, 0.2339], ["N", 0.1667, 0.6667, 0.2483], ["N", 0.3333, 1.0, 0.2483], ["N", 0.1667, 0.1667, 0.2483], ["N", 0.3333, 0.5, 0.2483], ["N", 0.5, 0.8333, 0.2483], ["N", 0.5, 0.3333, 0.2483], ["N", 0.6667, 0.6667, 0.2483], ["N", 0.8333, 1.0, 0.2483], ["N", 0.6667, 0.1667, 0.2483], ["N", 0.8333, 0.5, 0.2483], ["N", 0.0, 0.8333, 0.2483], ["N", 1.0, 0.3333, 0.2483], ["H", 0.3333, 1.0, 0.2713], ["H", 0.1667, 0.1667, 0.2713], ["H", 0.3333, 0.5, 0.2713], ["H", 0.5, 0.8333, 0.2713], ["H", 0.6667, 0.6667, 0.2713], ["H", 0.6667, 0.1667, 0.2713], ["H", 0.8333, 0.5, 0.2713], ["H", 0.0, 0.8333, 0.2713], ["H", 1.0, 0.3333, 0.2713], ["Hf", 0.3203, 0.334, 0.9342], ["Hf", 0.6008, 0.8664, 0.7621], ["O", 0.1098, 0.0639, 0.8268], ["Hf", 0.4894, 0.3395, 0.705], ["N", 0.1746, 0.4317, 0.7334], ["O", 0.3032, 0.1826, 0.9027], ["O", 0.2841, 0.9046, 0.7215], ["O", 0.1489, 0.6681, 0.9099], ["O", 0.4944, 0.999, 0.6741], ["Hf", 0.6643, 0.1714, 0.9412], ["O", 0.7993, 0.1273, 0.6728], ["O", 0.3635, 0.3838, 0.7894], ["O", 0.3196, 0.6694, 0.8556], ["O", 0.4562, 0.7167, 0.7331], ["O", 0.2418, 0.4254, 0.9056], ["O", 0.6719, 0.9903, 0.7227], ["Hf", 0.9947, 0.949, 0.8706], ["O", 0.1682, 0.3371, 0.6727], ["O", 0.649, 0.4606, 0.8466], ["N", 0.5511, 0.637, 0.8417], ["Al", 0.4984, 0.6696, 0.9425], ["O", 0.5663, 0.0185, 0.7761], ["O", 0.0233, 0.5635, 0.8551], ["Hf", 0.6673, 0.4685, 0.9308], ["Hf", 0.0009, 0.7071, 0.9318], ["O", 0.4855, 0.1643, 0.8477], ["O", 0.7185, 0.7431, 0.7179], ["O", 0.1008, 0.8945, 0.9076], ["O", 0.7922, 0.2784, 0.8629], ["N", 0.5316, 0.481, 0.899], ["Hf", 0.9943, 0.2988, 0.7557], ["O", 0.0324, 0.9545, 0.7176], ["Hf", 0.4963, 0.7856, 0.8274], ["O", 0.3304, 0.2024, 0.6735], ["Hf", 0.0414, 0.4953, 0.8132], ["Hf", 0.7162, 0.3544, 0.7653], ["O", 0.3775, 0.9504, 0.8934], ["N", 0.5914, 0.2535, 0.9078], ["O", 0.916, 0.6659, 0.7332], ["O", 0.8908, 0.0526, 0.848], ["O", 0.0793, 0.6185, 0.71], ["Hf", 0.0709, 0.8045, 0.706], ["O", 0.7457, 0.5327, 0.7852], ["O", 0.5756, 0.9906, 0.8397], ["O", 0.8117, 0.1328, 0.9599], ["O", 0.1009, 0.849, 0.8518], ["Hf", 0.7134, 0.648, 0.8693], ["O", 0.6957, 0.3449, 0.9628], ["Al", 0.8897, 0.4543, 0.8805], ["O", 0.3185, 0.8799, 0.8269], ["Hf", 0.1849, 0.2767, 0.8161], ["O", 0.0112, 0.1677, 0.7866], ["O", 0.9938, 0.0352, 0.6705], ["O", 0.8969, 0.669, 0.6737], ["O", 0.1732, 0.8564, 0.9588], ["Hf", 0.9366, 0.2161, 0.8743], ["O", 0.0823, 0.3398, 0.8446], ["O", 0.4895, 0.6994, 0.9047], ["Hf", 0.4708, 0.3035, 0.8737], ["Hf", 0.1404, 0.5014, 0.9324], ["Hf", 0.3934, 0.5492, 0.875], ["O", 0.1688, 0.3484, 0.9591], ["O", 0.528, 0.1787, 0.7286], ["Hf", 0.8925, 0.9705, 0.8045], ["O", 0.7172, 0.0715, 0.9059], ["O", 0.8521, 0.8023, 0.8428], ["N", 0.3465, 0.6798, 0.6769], ["N", 0.887, 0.3638, 0.7856], ["O", 0.9703, 0.4422, 0.6701], ["O", 0.5875, 0.6309, 0.7745], ["O", 0.3008, 0.1895, 0.7294], ["O", 0.9587, 0.9737, 0.9596], ["O", 0.4412, 0.4756, 0.7244], ["Hf", 0.5298, 0.6594, 0.697], ["O", 0.8265, 0.3146, 0.7266], ["Hf", 0.6688, 0.1452, 0.7], ["O", 0.809, 0.9149, 0.7581], ["O", 0.6834, 0.8819, 0.8056], ["Hf", 0.5622, 0.4822, 0.8073], ["Hf", 0.8319, 0.9581, 0.7052], ["O", 0.8255, 0.6442, 0.9581], ["Hf", 0.8593, 0.5011, 0.7009], ["N", 0.8358, 0.5677, 0.901], ["Al", 0.3443, 0.8479, 0.6886], ["Hf", 0.3541, 0.5342, 0.7614], ["Hf", 0.7904, 0.7066, 0.758], ["Hf", 0.4722, 0.0651, 0.8076], ["O", 0.1975, 0.8397, 0.6691], ["O", 0.9546, 0.8371, 0.7869], ["O", 0.5509, 0.2724, 0.7926], ["Hf", 0.8281, 0.9736, 0.931], ["O", 0.6745, 0.8315, 0.6717], ["O", 0.0186, 0.5448, 0.9596], ["O", 0.6812, 0.4522, 0.7273], ["O", 0.3444, 0.3528, 0.849], ["O", 0.412, 0.7162, 0.7882], ["O", 0.6495, 0.8213, 0.9573], ["Al", 0.3515, 0.0666, 0.7415], ["Hf", 0.1455, 0.172, 0.7008], ["O", 0.9731, 0.1562, 0.7223], ["O", 0.1704, 0.4423, 0.7914], ["Hf", 0.1586, 0.5039, 0.6935], ["O", 0.669, 0.3277, 0.6758], ["N", 0.4975, 0.5002, 0.956], ["Hf", 0.2968, 0.0165, 0.9278], ["O", 0.8178, 0.8279, 0.8998], ["O", 0.9688, 0.3804, 0.906], ["O", 0.3341, 0.6448, 0.9576], ["O", 0.5297, 0.5007, 0.672], ["O", 0.3178, 0.1724, 0.9594], ["Hf", 0.595, 0.105, 0.8751], ["O", 0.4806, 0.0308, 0.9576], ["Hf", 0.22, 0.7766, 0.8692], ["O", 0.9913, 0.1034, 0.9019], ["O", 0.2994, 0.0155, 0.7797], ["O", 0.0911, 0.6773, 0.7962], ["Hf", 0.1354, 0.8654, 0.8064]]}, "definitions": "The barrier for holes is the channel's valence edge less the insulator's, and that for electrons is the insulator's conduction edge less the channel's. By our own rule, the glass's valence edge passes over one filled level for every 20 anions, which in oxides usually puts it 0.2 to 0.7 eV under the highest, and with nitrogen can put it further. Its conduction edge passes over up to as many empty levels that are spread over fewer than ten atoms.", "run_times": ["r²SCAN and HSE06 on the channel's crystal (4 atoms): 11 s on 16 vCPUs (Intel Xeon).", "melt, quench and vibrations of the glass with PET-MAD, 6 runs (103 atoms): 1,560 to 2,195 s each on 4 vCPUs (AMD EPYC).", "r²SCAN relaxation of the glass in the DFT code, 6 runs (103 atoms): 261 to 811 s each on 16 vCPUs (Intel Xeon).", "levels of the glass in the DFT code, once with HSE06 and twice with dielectric-dependent PBE0, 6 runs (103 atoms): 676 to 2,539 s each on 16 vCPUs (Intel Xeon).", "melt and quench of the insulator on the channel with PET-MAD, 10 runs (285 atoms): 1,154 to 3,133 s each on 16 vCPUs (AMD EPYC).", "r²SCAN relaxation of the stack in the DFT code, 10 runs (375 atoms): 382 to 754 s each on 16 vCPUs (Intel Xeon)."]}